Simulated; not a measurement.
{"formula": "PdSe2", "space_group": "C2/c", "property": "lattice thermal conductivity", "of": {"temperature_K": 300}, "method": {"name": "the phonons' Boltzmann equation with three-phonon, four-phonon and isotope scattering, and wave-like tunnelling between branches, on forces from r²SCAN", "program": "The DFT code, phono3py 4.13 and FourPhonon 1.3, with our own scripts for the force constants", "known_error": "In our test of r²SCAN near 300 K on 44 crystals that are bonded in three dimensions, it lay typically 13% above single crystals' measured values and 50% above polycrystals', and one in ten was off by a factor of 2."}, "notes": ["The conductivity is a mean over directions, for the perfect lattice as it is at 0 K, whether or not that survives to this temperature.", "The force constants were fitted to the forces in 244 randomly displaced supercells, without the long-range forces of Born charges, for which the crystal's gap in r²SCAN is too narrow.", "The strongest bonds set the cubic forces' share, which says little of a loosely held atom.", "The carriers' medians are weighted by the heat that each mode carries, and that of the free path needn't be the product of the other two. These medians follow whichever modes still carry the heat, so more scattering can raise them.", "The carriers' speed along a direction is only its part that way, and the figures that name no direction are of the mean.", "Branches are counted from the lowest at each wavevector.", "The phonons' mesh has 2,142 wavevectors, and a listed mode's share of the heat is that of all its equivalent wavevectors together. The modes nearest Γ also stand for the longer waves that the mesh misses, so their shares, and those of the lowest frequencies, depend on the mesh.", "Tunnelling between branches is in the conductivity, and is left out of the shares of the heat and of the medians. Tunnelling isn't calculated again for any figure in grains, with one isotope or without four-phonon scattering.", "The grains' walls are taken to scatter every phonon.", "Wavevectors q are in the reciprocal axes of the conventional cell."], "caution": "The crystal's structure or ground state is in some doubt; see the notes after the results.", "structure": {"cell": {"a": 10.95, "b": 4.184, "c": 6.712, "beta": 124.91}, "sites": [["Pd", "4c", 0.25, 0.25, 0], ["Se", "8f", 0.109, 0.1623, 0.556]], "relaxed_in": "r²SCAN", "starting_structure": "a calculated one from the Open Quantum Materials Database"}, "values": {"conductivity_W_per_m_K": 8.3, "conductivity_by_axis_W_per_m_K": {"a": 8.5, "b": 4.9, "c": 11}, "principal_conductivities_W_per_m_K": [4.9, 8.4, 12], "isotopically_pure_conductivity_W_per_m_K": 8.6, "conductivity_in_100_nm_grains_W_per_m_K": 5.3, "lattice_thermal_diffusivity_mm2_per_s": 4.4, "isochoric_heat_capacity_MJ_per_m3_K": 1.87, "heat_carriers": {"median_free_path_nm": 48, "median_speed_km_per_s": 1.9, "median_lifetime_ps": 24, "percent_of_heat_capacity_that_carries_half_the_heat": 2.8}, "heat_carriers_along_the_best_direction": {"median_speed_km_per_s": 1.5, "median_lifetime_ps": 24, "percent_of_heat_capacity_that_carries_half_the_heat": 2.0}, "heat_carriers_along_the_worst_direction": {"median_speed_km_per_s": 1.2, "median_lifetime_ps": 23, "percent_of_heat_capacity_that_carries_half_the_heat": 1.7}, "frequency_below_which_heat_is_carried_cm-1": {"50%": 53, "90%": 106}, "percent_of_heat_by_frequency_cm-1": {"0 to 20": 7, "20 to 40": 23, "40 to 60": 31, "60 to 80": 19, "80 to 100": 8, "100 to 120": 5, "120 to 140": 3, "over 140": 4}, "percent_of_heat_by_branch": {"1": 25, "2": 28, "3": 27, "4": 6, "5": 3, "6": 2, "7 to 18": 9}, "modes_that_carry_the_most_heat": [{"branch": 3, "at": "q = (1/7, 0, 0)", "equivalent_wavevectors": 2, "frequency_cm-1": 21, "speed_km_per_s": 3.9, "lifetime_ps": 210, "percent_of_heat": 2.2}, {"branch": 3, "at": "q = (1/7, 0, −1/9)", "equivalent_wavevectors": 2, "frequency_cm-1": 23, "speed_km_per_s": 4.0, "lifetime_ps": 110, "percent_of_heat": 1.3}, {"branch": 3, "at": "q = (0, 1/17, 1/9)", "equivalent_wavevectors": 4, "frequency_cm-1": 34, "speed_km_per_s": 4.3, "lifetime_ps": 43, "percent_of_heat": 0.9}, {"branch": 3, "at": "q = (1/7, 1/17, 0)", "equivalent_wavevectors": 4, "frequency_cm-1": 27, "speed_km_per_s": 3.7, "lifetime_ps": 49, "percent_of_heat": 0.8}, {"branch": 3, "at": "q = (1/7, 1/17, −1/9)", "equivalent_wavevectors": 4, "frequency_cm-1": 27, "speed_km_per_s": 3.6, "lifetime_ps": 45, "percent_of_heat": 0.7}, {"branch": 1, "at": "q = (1/7, 1/17, −1/9)", "equivalent_wavevectors": 4, "frequency_cm-1": 13, "speed_km_per_s": 1.8, "lifetime_ps": 160, "percent_of_heat": 0.6}, {"branch": 3, "at": "q = (0, 0, 1/9)", "equivalent_wavevectors": 2, "frequency_cm-1": 32, "speed_km_per_s": 4.6, "lifetime_ps": 42, "percent_of_heat": 0.6}, {"branch": 3, "at": "q = (1/7, 1/17, 1/9)", "equivalent_wavevectors": 4, "frequency_cm-1": 48, "speed_km_per_s": 3.9, "lifetime_ps": 41, "percent_of_heat": 0.6}], "heat_capacity_weighted_anharmonic_linewidth_percent_of_frequency": 0.63, "cubic_forces_at_classical_thermal_displacements_percent_of_harmonic": 17, "four_phonon_percent_of_heat_carrying_phonons_scattering": 8, "tunnelling_percent_of_conductivity": 1}, "measured": ["Measured on PdSe2 (Pbca): thermal conductivity 9.4 W/(m K) (nanostructure, 9.6 nm, in the basal plane, 295 K, suspended thermal bridge).", "Measured on PdSe2 (Pbca): thermal conductivity 25.35 W/(m K) (nanostructure, 7.2 nm, in the basal plane, 295 K, micro-Raman thermometry)."], "ground_state": {"method": "r²SCAN", "program": "dft", "energy_above_hull_meV_per_atom": 0, "magnetic_order": "none"}, "notes_on_the_results": {"notes": ["The direction of the lowest principal value lies along b.", "The conductivity would be 9% higher without four-phonon scattering, and unchanged in the relaxation-time approximation.", "Our own correction for the longest sound waves, which phono3py's mesh samples poorly, gives 6% of the conductivity.", "A separate calculation of its harmonic spectrum, by frozen waves, found no imaginary mode at its own wavevectors.", "The remaining notes are on the crystal's structure and ground state.", "In r²SCAN, a gap as narrow as this crystal's is often half the real one, or less."]}, "run_times": {"this_property": ["Drawing of randomly displaced supercells: 1 s on 4 vCPUs (AMD EPYC).", "r²SCAN single point, 238 runs: from 14 s (18 atoms, 48 k-points) to 71 s (30 atoms, 72 k-points) on 16 vCPUs (AMD EPYC), summing to 2.0 h.", "r²SCAN single point, 10 runs (18 atoms, 36 k-points): 36 to 45 s each on 4 vCPUs (AMD EPYC), summing to 6.7 min.", "phono3py and FourPhonon, phonon Boltzmann transport with three-phonon scattering and randomly sampled four-phonon processes, after a fit of force constants to given forces (6 atoms, 2,142 three-phonon q-points): 8.7 min on 16 vCPUs (AMD EPYC).", "Together these used 35 vCPU-hours."]}}